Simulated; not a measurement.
{"material": "amorphous Al₅₇B₂₂Ge₁₆Ti₅ oxide", "family": "silicate glasses and oxynitrides", "design": {"base": "Al", "second": "Ti", "second_percent": 5, "third": "Ge", "third_percent": 16, "fourth": "B", "fourth_percent": 22, "nitrogen": 0}, "nominal_atomic_percent": {"Al": 21.88, "B": 8.45, "Ge": 6.14, "O": 61.61, "Ti": 1.92}, "method": "The learned potential PET-MAD-S 1.6 cooled 6 melts of about 99 atoms (starting temperature 3400 to 3800 K) at 93 to 100 K/ps, with its pressure corrected to DFT's, to 45% of their starting temperature, and then to 300 K in a few ps. r²SCAN+rVV10 then relaxed each glass's atoms and volume at 0 K. Springs kept the hot anions from pairing. So fast a quench leaves more disorder than a real glass has, and the composition may really crystallise or unmix. VASP then calculated the cells in r²SCAN+rVV10 at one k-point, without spin. A cell counts as relaxed if no force is over 0.15 eV/Å. A learned potential proposes how the ions follow a strain or a field, and directions in which it slides are pinned. That can leave one cell's modulus a fifth too high. The moduli are Voigt's averages, an upper bound. Neighbours are counted within 1.32 times the cation's usual distance to its three nearest anions, and their means are over the cations. The mean bond length averages each kind of bond's median. The formation energy is from the elements' crystals and molecules, whose runs had their own cutoff and k-meshes, with no correction. The electrons' responses are plain r²SCAN's. The spectrum is of independent electrons on a finer mesh, with the empty bands raised by HSE06's shift. Tauc's line is fitted where α is 30,000 to 100,000 per cm, and no gap is given where it ends well below the cells' lowest transitions. The index is at 633 nm, from ε∞ in a finite field, with that spectrum's dispersion.", "check_against_measurements": {"summary": "Against measurements on dense films and bulk glasses of oxides and oxynitrides, this method's mean error, and its root-mean-square error in a change, were: density 1% low and 5% (45 cases); Young's modulus 18% low and 21% (29 cases); index 1% high and 3% (34 cases); dielectric constant κ 3% low and 37% (76 cases); Tauc gap 13% low and 23% (31 cases, and 1 with no value). Over amorphous materials of all sorts, they were 1% high and 2% for 50 bond lengths, and 1% high and 13% for 53 coordination numbers. No formation energy or thermal conductivity was compared.", "properties": {"density": {"bar": "met", "least_change_taken_as_resolved": "12%"}, "Young's modulus": {"bar": "missed, with an error in a change of 21% (23% among films), against a bar of 11% and 64% for predicting no change", "least_change_taken_as_resolved": "26%"}, "refractive index": {"bar": "missed, with an error in a change of 4.1% among films, against a bar of 3.5% and 19% for predicting no change", "least_change_taken_as_resolved": "7%"}, "dielectric constant κ": {"bar": "missed, with an error in a change of 37% (45% among films), against a bar of 15% and 90% for predicting no change", "least_change_taken_as_resolved": "57%"}, "Tauc gap": {"bar": "missed, with an error in a change of 23%, against a bar of 9% and 39% for predicting no change", "least_change_taken_as_resolved": "26%"}, "mean bond length": {"bar": "missed, with an error in a change of 2.7% among films, against a bar of 2% and 22% for predicting no change", "least_change_taken_as_resolved": "4%"}, "mean coordination number": {"bar": "missed, with an error in a change of 13% (15% among films), against a bar of 10% and 69% for predicting no change", "least_change_taken_as_resolved": "17%"}}}, "density_g_per_cm3": {"mean": 3.206, "standard_error": 0.028, "cells": 6}, "youngs_modulus_gpa": {"mean": 114.792, "standard_error": 5.959, "cells": 6}, "refractive_index": {"mean": 1.687, "standard_error": 0.006, "cells": 4}, "static_dielectric_constant": {"mean": 7.753, "standard_error": 0.159, "cells": 4}, "tauc_gap_ev": {"mean": 4.763, "standard_error": 0.206, "cells": 4}, "mean_coordination": {"mean": 4.316, "standard_error": 0.04, "cells": 6}, "mean_bond_length_angstrom": {"mean": 1.746, "standard_error": 0.003, "cells": 6}, "formation_energy_ev_per_atom": {"mean": -2.789, "standard_error": 0.005, "cells": 6}, "reuss_lower_bound_on_youngs_modulus_gpa": 102.721, "neighbours": {"Al": {"O": {"number": 4.685, "median_distance_angstrom": 1.814}}, "B": {"O": {"number": 3.12, "median_distance_angstrom": 1.385}}, "Ge": {"O": {"number": 4.361, "median_distance_angstrom": 1.773}}, "O": {"Al": {"number": 1.664, "median_distance_angstrom": 1.814}, "B": {"number": 0.426, "median_distance_angstrom": 1.385}, "Ge": {"number": 0.429, "median_distance_angstrom": 1.773}, "Ti": {"number": 0.169, "median_distance_angstrom": 1.911}}, "Ti": {"O": {"number": 5.167, "median_distance_angstrom": 1.911}}}, "spectrum": {"note": "Near and below the gap it includes the defect states that so fast a quench leaves.", "photon_energy_ev": [3.8, 4.3, 4.8, 5.3, 5.8, 6.3, 6.8, 7.3, 7.8], "epsilon_2": [0.0, 0.007, 0.037, 0.147, 0.347, 0.754, 0.757, 0.919, 1.165]}, "notes_on_the_results": {"remarks": ["HSE06's highest filled and lowest empty levels at Γ, which may be a defect's, lie 4.49, 4.32, 4.42, 4.77 eV apart in the cells. It puts the six levels on each side of the gap 1.33 eV further apart, on average, than r²SCAN does.", "Tauc's line is fitted to the cells' mean r²SCAN spectrum of independent electrons, raised by that much, where α is 30,000 to 100,000 cm⁻¹. α first reaches 10,000 cm⁻¹ at 5.05 eV and 100,000 cm⁻¹ at 6.20 eV.", "The cells' own indices are 1.681, 1.705, 1.686, 1.675, and those cells' mean density is 3.193 g/cm³."]}, "run_times": ["melt and quench on the learned potential PET-MAD-S 1.6 (with VASP's single points, to correct its pressure), 6 runs (99 atoms): 4,800 to 5,317 s each on 4 vCPUs (AMD EPYC, Intel Xeon).", "r²SCAN+rVV10 relaxation in VASP, 6 runs (99 atoms): 466 to 760 s each on 16 vCPUs (AMD EPYC, Intel Xeon).", "r²SCAN response to a field in VASP, 4 runs (99 atoms): 667 to 1,610 s each on 16 vCPUs (AMD EPYC, Intel Xeon).", "r²SCAN+rVV10 force constants in VASP, 4 runs (99 atoms): 957 to 1,251 s each on 16 vCPUs (AMD EPYC).", "r²SCAN+rVV10 elastic constants in VASP, 6 runs (99 atoms): 1,141 to 2,626 s each on 16 vCPUs (AMD EPYC).", "HSE06 levels in VASP, 4 runs (99 atoms): 121 to 271 s each on 16 vCPUs (AMD EPYC, Intel Xeon).", "r²SCAN optical spectrum in VASP, 4 runs (99 atoms): 378 to 623 s each on 16 vCPUs (AMD EPYC, Intel Xeon)."]}